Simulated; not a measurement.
{"formula": "USb", "space_group": "Pm-3m", "property": "optical response and colour of a metal", "method": {"name": "r²SCAN+rVV10", "program": "dft", "known_error": "In our tests on 21 metals, its reflectance near 633 nm missed the measured one by 4 percentage points in the median, but by 19 to 28 in copper, TiN and AuAl₂, and in an earlier test by 38 in VN."}, "notes": ["The spectrum is that of independent particles, without local fields or spin–orbit coupling. The free electrons' damping isn't calculated, but taken as 0.1 eV. The transitions between bands are smeared by 0.1 eV, and their lifetimes, which would smooth peaks and dips, are left out.", "A reflectance is a flat surface's at normal incidence, and the colour is that of its mirror reflection in daylight. They and ε are means over polarisations. The film is free-standing and has that mean ε, and the sunlight is AM1.5G. The sphere is far smaller than the wavelength, and a value for a range is a mean over photon energy. The dip is the lowest clear local minimum from 390 to 750 nm, and its place is only rough.", "The remaining notes are on the crystal's structure and ground state.", "A partly filled 5f shell has several states in r²SCAN, and a calculation can end in one that is up to 0.1 eV per atom above the lowest, with another gap and another ranking of the magnetic orders. In our tests, r²SCAN's volumes for metals with moments on uranium ran from 4% too small to 7% too large.", "DFT can miss strong correlation in the 5f bands of uranium, so the real states at the Fermi level may be quite different.", "r²SCAN+rVV10 can give a metal moments that are too large, or that the real one lacks, and can choose the wrong order."], "caution": "Some of these results are doubtful; see the notes after them.", "values": {"unscreened_plasma_energy_of_free_electrons_eV": null, "lowest_plasmon_eV": null, "interband_onset_eV": null, "reflectance_percent": {"450 nm": 42, "550 nm": 51, "633 nm": 51, "650 nm": 51}, "permittivity_at_633_nm": {"ε1": 6.2, "ε2": 21}, "dip_in_reflectance": {"wavelength_nm": 460, "reflectance_percent": 42}, "interband_ε2": {"0.5 eV": 36, "0.75 eV": 23, "1 eV": 27, "1.25 eV": 27, "1.5 eV": 23, "2 eV": 20, "3 eV": 16, "5 eV": 13}, "colour_CIELAB": {"L*": 76, "a*": -3, "b*": 6, "C*": 7}, "sunlight_absorbed_by_an_opaque_piece_percent": 49, "daylight_through_a_10_nm_film_percent": 23, "absorption_of_a_small_sphere_in_water_um2_per_um3": {"400 to 700 nm": 13, "700 to 1350 nm": 4.2}, "mean_interband_ε2_from_800_to_2500_nm": 26}, "structure": {"cell": {"a": 3.738}, "sites": [["U", "1a", 0, 0, 0], ["Sb", "1b", 0.5, 0.5, 0.5]], "relaxed_in": "r²SCAN+rVV10", "starting_structure": "a calculated one from the Materials Project"}, "ground_state": {"method": "r²SCAN+rVV10", "program": "dft", "energy_above_hull_meV_per_atom": null, "magnetic_order": "ferromagnetic"}, "notes_on_the_results": {"notes": ["In this method it is a semimetal, whose few free carriers depend on how the Fermi level is smeared. Their plasma energy comes out about 1.5 eV, which is too rough to count as a value, and the plasmon gets none either.", "Up to 8 eV, the mean ε₂ of the transitions between bands has a local peak of 14 at 5.1 eV. It is already over 1 at 0.3 eV, the lowest energy that is looked at, so no onset is given.", "The absorption of a small sphere of it in water has no strong, clear peak between 0.5 and 5 eV, but rises to 36 μm² per μm³ by 5 eV. The sphere's plasmon needs ε₁ near −3.5 and a small ε₂.", "These are the figures of the magnetic order that is given, and can change much with that order. The plasma energy and colour can be far off if the moments are false. Correlation, which makes the electrons of a narrow f band heavier, is left out, so the real plasma energies are probably lower. r²SCAN+rVV10 misplaces the f levels of uranium, so the transitions from or to them are unreliable.", "The remaining notes are on the crystal's structure and ground state.", "The ground state's moments on uranium are the spins alone, without the orbital moments that spin–orbit coupling brings. The real moments on uranium, and their order, may be quite different, and in many such metals they vanish."]}, "run_times": {"this_property": ["r²SCAN+rVV10 single point with independent-particle optics (2 atoms, 4,394 k-points, 28 empty bands, spin-polarised): 7.4 min on 4 vCPUs (AMD EPYC)."]}}